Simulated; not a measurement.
{"formula": "Sc4NbZn5", "space_group": "P4/mmm", "property": "orbital make-up of the electronic states", "method": {"name": "r²SCAN, with Löwdin's projections of the states", "program": "our DFT code", "known_error": "In our tests on 61 crystals, our DFT code and VASP agreed within 0.05 eV on a centre and 1 point on a share nine times in ten, but another choice of orbitals often changes a share by 10 to 60% of itself, and typically moves a centre by 0.1 eV, or by 0.3 for an early metal's d and 0.7 for a metal's p."}, "notes": ["Our DFT code projects the states on free atoms' orbitals, made orthogonal by Löwdin's method, and our own script averages over energy, so counts and shares are approximate.", "A shell's centre is the mean energy of the middle 80% of its filled states, over all its element's atoms, and its marks are the means around their 10% and 90% points. Its count includes its share of the bonds, so a formally empty shell has one too.", "In our tests against measurement (in arXiv:1505.05245 and arXiv:2007.11150), r²SCAN put the d states of Zn and Cd 1.6 to 3.2 eV too high.", "Energies are from the Fermi level, and states are counted down to −17 eV. A shell may have gaps between its marks, so its centre is a mean and needn't be a level. Weight in a distant band can pull a mark far out, and the centre too.", "Densities of states are of both spins, and are converged to about 5%, except beside narrow peaks and in dips. Those at the Fermi level are averaged over about 0.1 eV, so beside a steep edge they take in its tail.", "The rest of the states lies in shells that aren't named, such as most elements' outer s, or in no orbital, as between the atoms. Most metals' empty p shells aren't projected on, so their neighbours' counts and shares take in part of that weight.", "The d shell of Sc is wide enough to take in part of the neighbours' states, so its weight in the filled states and at the Fermi level can be too high."], "structure": {"cell": {"a": 3.291, "c": 16.454}, "sites": [["Sc", "2g", 0, 0, 0.1932], ["Sc", "2g", 0, 0, 0.3974], ["Nb", "1a", 0, 0, 0], ["Zn", "1d", 0.5, 0.5, 0.5], ["Zn", "2h", 0.5, 0.5, 0.0939], ["Zn", "2h", 0.5, 0.5, 0.2939]], "relaxed_in": "r²SCAN", "starting_structure": "a calculated one from the Alexandria database"}, "values": {"filled_shells": {"Sc 3d": {"electrons_per_atom": 2.2, "centre_eV": -1.62, "lower_mark_eV": -4.8, "upper_mark_eV": -0.2}, "Nb 4d": {"electrons_per_atom": 4.8, "centre_eV": -1.9, "lower_mark_eV": -5.0, "upper_mark_eV": -0.4}, "Zn 3d": {"electrons_per_atom": 9.9, "centre_eV": -7.3, "lower_mark_eV": -7.5, "upper_mark_eV": -7.1}}, "states_at_the_fermi_level_per_eV_per_atom": 0.66, "mean_states_per_eV_per_atom_in_ranges_from_the_fermi_level": {"−1.5 to 0 eV": 0.68, "−0.3 to 0 eV": 0.62, "0 to 0.3 eV": 0.83, "0 to 1.5 eV": 0.79}, "shares_at_the_fermi_level_percent": {"Sc 3d": 65, "Nb 4d": 15, "Zn 3d": 1, "the rest": 18}, "states_at_the_fermi_level_per_eV_per_atom_of_its_element": {"Sc 3d": 1.07, "Nb 4d": 1.02, "Zn 3d": 0.018}}, "ground_state": {"method": "r²SCAN", "program": "our DFT code", "energy_above_hull_meV_per_atom": 56, "magnetic_order": "none"}, "notes_on_the_results": {"notes": ["Within 1.5 eV of the Fermi level the density of states, per eV and atom and averaged over about 0.1 eV, is highest (1.10) at +1.15 eV. Within 1.5 eV of the Fermi level it is lowest (0.51) at +0.55 eV."]}, "run_times": {"this_property": ["Our DFT code, r²SCAN single point with density of states (10 atoms, 363 k-points, 1,600-point k-mesh for the density of states): 16 s on 16 vCPUs (AMD EPYC)."]}}